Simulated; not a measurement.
{"formula": "BaMn2FeSi2O9", "space_group": "C2", "property": "band gap", "method": {"name": "HSE06, without phonons or spin–orbit coupling", "program": "dft", "known_error": "In our tests on 44 magnetic insulators of 3d metals, HSE06 missed the measured gap, mostly an edge of absorption, by 0.7 eV on average, and was usually too wide."}, "notes": ["The least direct gap is taken within one spin.", "Coordinates of k are in the reciprocal axes of the conventional cell.", "The remaining notes are on the crystal's structure and ground state.", "r²SCAN+U can choose the wrong magnetic order, or give one to a crystal that really has none.", "With a U, an order of the d orbitals can distort a crystal far more than it really does."], "structure": {"cell": {"a": 20.264, "b": 6.947, "c": 5.396, "beta": 96.05}, "sites": [["Ba", "4c", 0.2188, 0, 0.2377], ["Mn", "2a", 0, 0.251, 0], ["Mn", "2a", 0, 0.7813, 0], ["Mn", "2b", 0, 0.0321, 0.5], ["Mn", "2b", 0, 0.5109, 0.5], ["Fe", "4c", 0.1407, 0.4959, 0.2068], ["Si", "4c", 0.134, 0.7786, 0.7036], ["Si", "4c", 0.1392, 0.2313, 0.703], ["O", "4c", 0.042, 0.04, 0.203], ["O", "4c", 0.0483, 0.4794, 0.1793], ["O", "4c", 0.0533, 0.7738, 0.6735], ["O", "4c", 0.0592, 0.2565, 0.671], ["O", "4c", 0.1601, 0.0028, 0.713], ["O", "4c", 0.166, 0.6908, 0.4678], ["O", "4c", 0.1658, 0.6924, 0.9667], ["O", "4c", 0.1731, 0.3122, 0.9665], ["O", "4c", 0.1752, 0.3126, 0.4718]], "relaxed_in": "r²SCAN+U (U = 1.7 eV on Mn and 2.5 eV on Fe)", "starting_structure": "a calculated one from the Alexandria database"}, "values": {"band_gap_eV": 2.15, "gap_type": "indirect", "valence_top_at": "Γ", "conduction_bottom_at": "zone-boundary point k = (0.5, 0.5, −0.5)", "least_direct_gap_eV": 2.21, "least_direct_gap_at": "zone-boundary point k = (0.5, 0.5, −0.5)", "sizes_of_the_largest_moments_within_atomic_spheres_μB": {"Mn": 4.27, "Fe": 3.89, "O": 0.17}}, "ground_state": {"method": "r²SCAN+U", "program": "dft", "energy_above_hull_meV_per_atom": 12, "band_gap_eV": 1.0, "magnetic_order": "ferrimagnetic"}, "notes_on_the_results": {"notes": ["Both edges belong to the majority spin.", "The remaining notes are on the crystal's structure and ground state.", "The crystal's relaxation began in space group C2/m with 30 atoms in the primitive cell, and didn't keep that symmetry."]}, "run_times": {"this_property": ["HSE06 single point with band energies (30 atoms, 18 k-points, bands at 4 k-points, spin-polarised): 99 s on 16 vCPUs (AMD EPYC)."]}}